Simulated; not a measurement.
{"film": "amorphous In–Ga–Zn oxide (In:Ga:Zn = 1:3:2)", "defect": "one added H", "series": "Added H atoms in amorphous In–Ga–Zn oxide (In:Ga:Zn = 1:3:2), from site to site", "method": "Plane-wave PAW DFT in our DFT code, at the one k-point (¼, ¼, ¼) and at the film's own fixed lattice. r²SCAN found the structures, with the middle of a smooth cutoff at 330 eV in the searches and then at 540 eV. HSE06, DD-PBE0 and HISS are single points at those structures, at 510 eV. DD-PBE0 has 1/ε∞ = 0.294 of exact exchange, by the film's calculated ε∞, and HISS is a double range-separated hybrid. An even number of electrons was relaxed without spin, and then tested for a lower magnetic state in r²SCAN, but in the hybrids only at saddles with a narrow gap. \"HSE06, relaxed\" is no single point, but has each structure converged again in HSE06. At each charge DFT relaxed starting structures about the site, and for a full shell that stayed there a learned potential proposed more. The lowest form at the site was taken, which needn't be the lowest in the cell. Where hops were searched, it then settled, step by step, into any lower minimum that it reaches with its electrons kept, either over less than 0.2 eV or, if that minimum is no hop away, by a way no higher than its lowest hop. Values are for the settled form unless they say otherwise. H was searched throughout one sphere, of radius 3.5 Å about an O, so its forms lie at different places. At +1 it's a hydroxyl. At −1 it was searched as H⁻ on metal, and separately as a hydroxyl beside two electrons that metals trap within 4.2 Å of the H, and a level takes the lower of those in each method unless it says otherwise. That second search mostly began by drawing two metals together as the O between them made way. It had no learned potential, hops or settling, so how fast its form arises is unknown, and charge 0 wasn't started from it. A formation energy has the Fermi level at the conduction edge, counts O from ½O₂ and H from ½H₂ at rest, and has Kumagai and Oba's correction for a charge's images. A level (q/q′) is the Fermi level at which those charges tie. Levels are counted from the same method's conduction edge in the perfect cell, with its atoms at rest, so a negative one is in the gap and a positive one in the band. That edge is at Γ, from a 2×2×2 mesh. Electrons that spread over more than a quarter of the atoms are the band's, and give no value. Atoms' shares and charges, lengths and harmonic wavenumbers are r²SCAN's. A free energy adds the ideal gas and three modes for each atom that comes or goes, and no other change in the film's vibrations or edges. To see whether the glass itself had relaxed, each full shell's form was undone, with any missing O put back in the best of up to 25 holes. A form one hop away wasn't, and may include such a gain. It's the end of one of the lowest few hops, and others may end lower. In, Ga and Zn count as bonded to O within 2.65, 2.35 and 2.5 Å, and to H within 2.45, 2.2 and 2.25. A bond to O is broken or made if it passes that by 0.15 Å on both sides. Coordinates are in Å from the O, the vacant site, the H or the middle of two H.", "film's_making": "The film is modelled by 8 cubic, periodic and stoichiometric cells of 168 atoms, with no surface and no hydrogen of their own. A learned potential cooled each from a melt, at 10 K/ps from 1,900 to 700 K, at no pressure. r²SCAN relaxed the cells to zero pressure, though a cube keeps a shear stress of about 1 GPa, and aged them: it put a vacancy (neutral, and +2) or a proton at each O, or a hydride beside each metal atom, relaxed, undid that and relaxed again, and kept any form that was over 0.04 eV lower with no O–O or metal–metal bond. A wider search can still find lower ones. A sputtered or ALD film isn't made so, and its structure may differ.", "known_errors": "At 34 sites r²SCAN's search was repeated with twice the effort and another seed. Of their 60 forms, 49 kept their energy within 0.05 eV. Seven came out lower, by up to 0.4 eV (about 30% of r²SCAN's gap), and four higher, by up to 0.75. Forms in five compositions were relaxed again in cells eight times as large, in r²SCAN at the lower cutoff and with no new search. Some bare vacancies then gave their electrons to the band, and fell by 0.4 to 1.5 eV (30% of r²SCAN's gap or more), so the small cell can hold forms that a film wouldn't. They were all three neutral ones whose filled level lay within 0.3 eV of the conduction edge, three of 13 from there to 0.7, and seven of nine at +1 within 0.6, but none of 13 deeper forms. With electrons kept at the defect, 39 levels moved by 0.05 eV (root mean square; 4% of that gap), and 81 formation energies by 0.06, but 20 others, in which more than five atoms move over 0.5 Å, by 0.18 (15%). At the same structures, 16 r²SCAN levels differed in VASP by 0.04 eV, and 40 formation energies by 0.07 (root mean squares; 3 and 5% of the gap). From each method's conduction edge, 29 levels lay on average 0.57 eV higher in r²SCAN than in the RPA with G₀W₀'s edge, and 0.40 higher in HSE06 (19 and 14% of G₀W₀'s gap). DD-PBE0's and HISS's differed from the RPA's by 2 and 5% of it (root mean squares), though their gaps are 17% wider. Those tests were made before the hydroxyl was searched at −1. With about twice the starts its energy stayed within 0.05 eV at 17 of 24 sites, fell at six, by up to 0.3 eV (about 25% of r²SCAN's gap), and rose at one, by 0.4. A site then also starts from the whole cell's other minima, which lowered about one in eight, by a median of 0.3 eV and up to 1.2. Others may be missed by as much. In cells eight times as large, 20 forms with two electrons trapped beside one H were relaxed again too. Five of the nine whose filled level lay over r²SCAN's conduction edge or within 0.3 eV of it gave them to the band, but none of 11 deeper ones. With their electrons kept, their levels moved by 0.05 eV (root mean square; 3% of r²SCAN's gap). With the hydroxyl, 13 r²SCAN levels differed in VASP by 0.02 eV (2% of the gap), and 11 lay on average 0.57 eV over the RPA's, HSE06's 0.36 over, DD-PBE0's 0.04 under and HISS's 0.06 over (19, 12, 1 and 2% of G₀W₀'s gap). The correction for images puts its whole charge at the H, which by a model of two point charges lowers its level by about 0.02 eV.", "lab_check": "We found no measured thermodynamic level or formation energy of this defect in an amorphous film, so those and their trends with composition are unchecked. r²SCAN and HSE06 make H a shallow donor in crystalline ZnO, In₂O₃ and β-Ga₂O₃, as H or muonium is observed to be, while DD-PBE0 and HISS put its (+1/−1) level 0.3 eV under β-Ga₂O₃'s conduction edge. In dense amorphous InGaZnO₄ each method makes the lowest H⁺ stabler than the lowest H⁻ up to the conduction edge, in all eight cells, and in HSE06 no neutral atom was stable at any of 58 sites, as measured carriers and muons imply. A hydroxyl beside two trapped electrons, which was searched after that check, is stabler than the cell's lowest H⁺ at the edge in one of them in DD-PBE0 and HISS, and in none in r²SCAN or HSE06. With no bar set, H⁻'s filled level there (at the 50 or so sites where it stood out from the valence band) was on average 27% shallower in HSE06 than a measured state that grows with H but may be OH's, and 3 to 6% deeper in HISS and DD-PBE0. Five of hydrogen's harmonic wavenumbers in crystalline ZnO and In₂O₃ were 5.3% from measured ones in r²SCAN (root mean square, with the stretches' anharmonicity taken out), which just misses our bar of 5%. HSE06's gap of amorphous InGaZnO₄ is 21% under measured ones, and DD-PBE0's and HISS's are 8 to 9% over.", "cell": {"atoms": "In12 Ga36 Zn24 O96", "side_Å": 12.78, "film's_density_g/cm³": 5.48}, "site": "cell 3, site 119, an O that was chosen at random, apart from its cell's others", "cell's_gap_eV": {"r²SCAN": 1.78, "HSE06": 2.94, "DD-PBE0": 4.08, "HISS": 3.87, "HSE06, relaxed": 3.0}, "calculated_static_permittivity_in_the_correction": 11.3, "charges": [{"charge": "+1", "starting_structures": "57, of which 14 went to another place or bonding", "hydrogen_is": "a hydroxyl", "hydrogen": [{"nearest_O_Å": 0.991, "next_O_Å": 1.78, "between_those_O_Å": 2.74, "nearest_O's_metals": "Ga at 2.05 Å (5 O), In at 2.28 Å (5 O), In at 2.34 Å (6 O)", "Bader_charge_e": 0.61}], "from_the_chosen_site_Å": 2.83, "film's_change": {"furthest_move": "O by 0.47 Å", "bonds_made": "1 Ga–O"}, "atoms_within_3.5_Å_xyz": "H 0.00 0.00 0.00; O 0.81 -0.04 -0.57; O -1.54 0.56 0.71; O 0.55 -1.73 1.47; Ga 1.34 1.91 -0.29; Zn -1.46 -1.02 1.87; In 0.08 -1.77 -1.88; O 1.09 1.79 1.58; O -1.85 -0.79 -1.85; Ga -2.55 0.63 -0.79; Zn -0.88 1.90 1.95; In 2.39 -1.56 0.25; O -0.09 2.77 -1.09; In 1.42 -0.04 2.79; O -2.08 -2.53 0.90; O -0.67 0.06 3.37; O 2.56 1.54 -1.79", "H's_wavenumbers_cm⁻¹": [3228, 1209, 874], "formation_energy_eV": {"r²SCAN": -0.49, "HSE06": -0.23, "DD-PBE0": 0.25, "HISS": 0.18, "HSE06, relaxed": -0.19}, "of_which_the_images'_correction_in_r²SCAN_eV": 0.12, "to_add_for_a_free_energy_eV": {"for its H, against 0.05 bar of H₂": {"100 °C": 0.45, "250 °C": 0.57}}}, {"charge": "0", "searched_without": "any start from the hydroxyl beside trapped electrons, which with one electron may be a form too, and the lowest", "starting_structures": "2, of which 1 gave electrons to the conduction band", "hydrogen_is": "H on metal", "hydrogen": [{"nearest_O_Å": 2.407, "its_metals": "Zn at 1.71 Å (4 O), Zn at 1.86 Å (3 O)", "Bader_charge_e": -0.18}], "from_the_chosen_site_Å": 2.43, "film's_change": {"furthest_move": "O by 0.31 Å"}, "formation_energy_eV": {"r²SCAN": 2.02, "HSE06": 2.39, "DD-PBE0": 2.45, "HISS": 2.56, "HSE06, relaxed": 2.33}}, {"charge": "−1", "searched_as": "H⁻ on metal", "starting_structures": "45, of which 8 went to another place or bonding and 2 gave electrons to the conduction band", "hydrogen_is": "H on metal", "hydrogen": [{"nearest_O_Å": 2.534, "its_metals": "Zn at 1.65 Å (3 O), Zn at 1.69 Å (3 O)", "Bader_charge_e": -0.45}], "from_the_chosen_site_Å": 2.49, "film's_change": {"furthest_move": "O by 0.87 Å", "move_over_0.5_Å": "1 O", "bonds_broken": "1 Zn–O", "bonds_made": "1 Ga–O"}, "atoms_within_3.5_Å_xyz": "H 0.00 0.00 0.00; Zn 0.33 1.44 0.75; Zn -0.51 -1.61 -0.02; Zn 1.49 -0.79 -1.77; O 2.50 0.16 -0.36; O -0.53 2.44 -0.82; O -0.40 -1.89 1.89; O -2.16 -1.40 -1.01; O -0.11 -0.31 -2.89; O -0.67 1.41 2.46; O 0.68 -2.58 -1.22; O -2.83 0.67 0.53; Zn -2.31 1.72 -1.06; In -1.83 -0.32 2.54; Ga 2.99 -0.85 1.06; O 1.92 2.38 1.23; Ga -1.94 -0.64 -2.71", "H's_wavenumbers_cm⁻¹": [1760, 709, 634], "highest_filled_Kohn–Sham_level_with_over_8%_on_H,_where_near_or_over_the_valence_edge_eV": {"r²SCAN": -1.31, "HSE06": -2.35, "DD-PBE0": -3.45, "HISS": -3.18, "HSE06, relaxed": -2.39}, "formation_energy_eV": {"r²SCAN": 0.83, "HSE06": 0.67, "DD-PBE0": 0.18, "HISS": 0.27, "HSE06, relaxed": 0.64}, "of_which_the_images'_correction_in_r²SCAN_eV": 0.11, "to_add_for_a_free_energy_eV": {"for its H, against 0.05 bar of H₂": {"100 °C": 0.31, "250 °C": 0.43}}}, {"charge": "−1", "searched_as": "a hydroxyl beside two trapped electrons", "starting_structures": "99, of which 35 gave electrons to the conduction band, 20 went to another place or bonding and 3 trapped their charge elsewhere in the film. The structure given was relaxed from a minimum of another search in this cell", "hydrogen_is": "a hydroxyl", "hydrogen": [{"nearest_O_Å": 0.981, "next_O_Å": 1.71, "between_those_O_Å": 2.5, "nearest_O's_metals": "Ga at 1.96 Å (5 O), In at 2.19 Å (5 O)", "Bader_charge_e": 0.61}], "trapped_electrons": {"of_the_highest_filled_level": "In with 3 O has 27% (and gains 0.82 e), Ga with 4 O has 10% (and gains 0.26 e)", "closest_of_those_metals": "In–Ga at 2.65 Å, against 2.93 in the perfect film"}, "from_the_chosen_site_Å": 3.18, "film's_change": {"furthest_move": "O by 1.63 Å", "move_over_0.5_Å": "1 O and 1 Zn", "bonds_broken": "2 In–O and 1 Zn–O", "bonds_made": "3 Ga–O and 1 Zn–O"}, "atoms_within_3.5_Å_xyz": "H 0.00 0.00 0.00; O 0.45 0.31 -0.81; O 0.25 -1.26 1.13; Ga 0.91 2.19 -0.47; O -2.22 0.72 0.70; In -0.27 -1.37 -2.02; O 0.67 2.06 1.40; In 2.17 -1.48 0.17; Zn -1.89 -0.86 1.76; In 1.05 0.23 2.56; O -2.17 -0.36 -2.08; Zn -1.35 2.01 1.87; Ga -2.98 0.89 -0.93; O 1.54 -2.46 -1.57; O 2.88 -0.16 1.64; O -0.49 3.08 -1.29; O -1.02 0.36 3.19; O 2.20 1.83 -1.98", "H's_wavenumbers_cm⁻¹": [3398, 1212, 629], "trapped_electrons'_Kohn–Sham_level_eV": {"r²SCAN": -0.42, "HSE06": -1.05, "DD-PBE0": -2.03, "HISS": -1.56, "HSE06, relaxed": -1.14}, "formation_energy_eV": {"r²SCAN": 0.51, "HSE06": 0.28, "DD-PBE0": -0.14, "HISS": 0.18, "HSE06, relaxed": 0.23}, "of_which_the_images'_correction_in_r²SCAN_eV": 0.1, "to_add_for_a_free_energy_eV": {"for its H, against 0.05 bar of H₂": {"100 °C": 0.44}}, "relaxed_at_+1,_in_r²SCAN_at_the_lower_cutoff": {"over_the_form_given_at_+1_eV": 0.82, "film's_furthest_atom_from_its_first_place_Å": 1.44}}], "level_(+1/−1)_from_the_conduction_edge_eV": {"r²SCAN": 0.5, "HSE06": 0.25, "DD-PBE0": -0.19, "HISS": 0.0, "HSE06, relaxed": 0.21}, "that_level_with_each_form_at_−1_eV": {"searched as H⁻ on metal": {"r²SCAN": 0.66, "HSE06": 0.45, "DD-PBE0": -0.04, "HISS": 0.04, "HSE06, relaxed": 0.41}, "searched as a hydroxyl beside two trapped electrons": {"r²SCAN": 0.5, "HSE06": 0.25, "DD-PBE0": -0.19, "HISS": 0.0, "HSE06, relaxed": 0.21}}, "stable_charge_at_the_conduction_edge,_before_any_hop": {"r²SCAN": "+1", "HSE06": "+1", "DD-PBE0": "−1", "HISS": "+1", "HSE06, relaxed": "+1"}, "those_methods_agree_on_it": false, "repeats": [{"method": "Exact exchange with RPA correlation in our DFT code, on r²SCAN's orbitals, with a screening cutoff of 200 eV and at the same k-point and structures. The program warns of so coarse a mesh, but in one InGaZnO₄ cell a 2×2×2 one moved a level and two barriers by under 0.01 eV (about 1% of a barrier). The gap and the edge are G₀W₀'s, on r²SCAN, with a 2×2×2 mesh and a screening cutoff of 100 eV, and the images' correction is r²SCAN's.", "cell's_gap_eV": 3.49, "level_(+1/−1)_with_the_first_form_at_−1,_from_the_conduction_edge_eV": 0.01}], "note_on_the_runs": "A run of rough relaxations has up to four, with the time of all and the steps of the longest.", "run_times": ["rough r²SCAN relaxations of a search, in our DFT code, 32 runs (168 to 169 atoms): 55 to 688 s each on 8 vCPUs (AMD EPYC, Intel Xeon).", "relaxations with a learned potential, and not DFT, 2 runs (169 atoms): 4 s each on one shared H100.", "r²SCAN relaxation and single point, in our DFT code, 5 runs (168 to 169 atoms): 145 to 312 s each on 8 vCPUs (AMD EPYC, Intel Xeon).", "single points in HSE06, DD-PBE0, HISS, with the search for lower states, in our DFT code, 3 runs (168 to 169 atoms): 39 to 76 s each on one H200.", "HSE06 relaxation and single point, in our DFT code, 2 runs (169 atoms): 22 to 26 s each on one H100.", "r²SCAN force constants by finite differences, in our DFT code, 3 runs (169 atoms): 246 to 541 s each on 8 vCPUs (AMD EPYC).", "HSE06 relaxation and single point, in our DFT code, 3 runs (168 to 169 atoms): 19 to 39 s each on one H200.", "single points in HSE06, DD-PBE0, HISS, with the search for lower states, in our DFT code, 2 runs (169 atoms): 47 to 51 s each on one H100.", "the molecule H₂ in each method, in our DFT code (2 atoms): 68 s on one H200.", "rough r²SCAN relaxations of a search, in our DFT code, 28 runs (168 to 169 atoms): 96 to 1,628 s each on 4 vCPUs (AMD EPYC, Intel Xeon).", "single point with r²SCAN, then GW, in our DFT code (168 atoms): 33 s on one H200.", "single point with r²SCAN, then the RPA, in our DFT code, 2 runs (169 atoms): 79 to 88 s each on one H200.", "single points in r²SCAN, HSE06, DD-PBE0, HISS, with the search for lower states, in our DFT code (168 atoms): 130 s on one H200.", "single points in HSE06, with the search for lower states, in our DFT code (168 atoms): 36 s on one H200."]}